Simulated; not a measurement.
{"series": "Exchange of X in CoX2 with HF, in the gas", "what_changes": "the ligand X", "about": "These values are gathered from the members' own records, and the series may have further members that aren't given here. A pair of members is compared in the methods that have both. The methods disagree on it if two put it in opposite orders, each by more than any stated margin, and it's otherwise too close to tell if one is within that margin. Signs are counted likewise. A percentage is null where the mean size is within the margin. Agreement between methods doesn't show that they're right.", "quantities": [{"quantity": "the reaction's enthalpy at 298 K, in kJ/mol", "methods_and_checks": ["Single points, in Gaussian bases, on PBE0-D3(BJ) structures, with shared vibrational and spin–orbit terms. CCSD(T) is in a triple-zeta basis, with MP2's correction to quadruple zeta. A member may never have been made. The check that follows covers only the members that are marked as within it. On 30 measured exchange enthalpies (nearly all the mean, per ligand, of replacing all of a centre's halides, methyls or hydrides with HF or water), ωB97M-V is off by a mean of 5 kJ/mol (11%), and passes the marks that were set beforehand."], "members": [{"member": "CoCp2 (X = Cp)", "note": "ωB97M-V's reaction energy is 70 kJ/mol below CCSD(T)'s 119 (both electronic), so the main value is unsure. In ωB97M-V the quartet of CoCp2 is only 11 kJ/mol higher, which is too little to be sure of its spin. CCSD(T) is unsure for CoCp2, whose T1 diagnostic is 0.043. Its own record has more doubts.", "ωB97M-V": 46.6, "PBE0-D3(BJ)": 52.4, "r²SCAN-D4": 93.0, "ωB97M(2)": 187.3, "CCSD(T)": 117.1}, {"member": "Co(MeCp)2 (X = MeCp, methylcyclopentadienyl)", "note": "ωB97M-V's reaction energy is 76 kJ/mol below CCSD(T)'s 129 (both electronic), so the main value is unsure. In ωB97M-V the quartet of Co(MeCp)2 is only 19 kJ/mol higher, which is too little to be sure of its spin. CCSD(T) is unsure for Co(MeCp)2, whose T1 diagnostic is 0.041. Its own record has more doubts.", "ωB97M-V": 53.5, "PBE0-D3(BJ)": 57.7, "r²SCAN-D4": 99.4, "ωB97M(2)": 200.5, "CCSD(T)": 129.6}, {"member": "Co(EtCp)2 (X = EtCp, ethylcyclopentadienyl)", "note": "The reaction energy by ωB97M(2) lies 103 kJ/mol outside the range of ωB97M-V, PBE0-D3(BJ) and r²SCAN-D4. Either side may be wrong, as where one determinant describes a species badly. In ωB97M-V the quartet of Co(EtCp)2 is only 18 kJ/mol higher, which is too little to be sure of its spin. Its own record has more doubts.", "ωB97M-V": 56.3, "PBE0-D3(BJ)": 58.8, "r²SCAN-D4": 98.7, "ωB97M(2)": 201.2}, {"member": "Co(acac)2 (X = acac, acetylacetonato)", "ωB97M-V": 79.8, "PBE0-D3(BJ)": 77.6, "r²SCAN-D4": 73.8, "ωB97M(2)": 87.0}, {"member": "Co(iPr-amd)2 (X = iPr-amd, N,N'-diisopropylacetamidinato)", "ωB97M-V": 25.9, "PBE0-D3(BJ)": 27.9, "r²SCAN-D4": 23.0, "ωB97M(2)": 34.5}], "agreement": {"margin": 4.0, "all methods": {"on_each_member's_sign": {"agree": 5, "disagree": 0}, "on_each_pair's_order": {"agree": 6, "disagree": 3, "too_close_to_tell": 1}}, "PBE0-D3(BJ) against ωB97M-V": {"on_each_member's_sign": {"agree": 5, "disagree": 0}, "on_each_pair's_order": {"agree": 9, "disagree": 0, "too_close_to_tell": 1}, "mean_difference": 2.46, "mean_absolute_difference_as_percent_of_the_mean_size": 6.4, "mean_absolute_difference_in_changes_between_members_as_percent_of_their_mean_size": 15.5}, "r²SCAN-D4 against ωB97M-V": {"on_each_member's_sign": {"agree": 5, "disagree": 0}, "on_each_pair's_order": {"agree": 6, "disagree": 3, "too_close_to_tell": 1}, "mean_difference": 25.2, "mean_absolute_difference_as_percent_of_the_mean_size": 54.8, "mean_absolute_difference_in_changes_between_members_as_percent_of_their_mean_size": 130.7}, "ωB97M(2) against ωB97M-V": {"on_each_member's_sign": {"agree": 5, "disagree": 0}, "on_each_pair's_order": {"agree": 6, "disagree": 3, "too_close_to_tell": 1}, "mean_difference": 89.7, "mean_absolute_difference_as_percent_of_the_mean_size": 171.1, "mean_absolute_difference_in_changes_between_members_as_percent_of_their_mean_size": 354.0}, "CCSD(T) against ωB97M-V": {"on_each_member's_sign": {"agree": 2, "disagree": 0}, "on_each_pair's_order": {"agree": 1, "disagree": 0}, "mean_difference": 73.3, "mean_absolute_difference_as_percent_of_the_mean_size": 146.5, "mean_absolute_difference_in_changes_between_members_as_percent_of_their_mean_size": 81.2}}}, {"quantity": "the saddle point's enthalpy over the separate reactants at 298 K, in kJ/mol", "methods_and_checks": ["Single points, in Gaussian bases, on PBE0-D3(BJ) structures, with shared vibrational and spin–orbit terms. CCSD(T) is in a triple-zeta basis, with MP2's correction to quadruple zeta. A member may never have been made. The check that follows covers only the members that are marked as within it. A check on 9 measured activation energies (of β-hydride elimination from alkyls of B, Al and Ga, and of the decay of SiH4, Si2H6 and GeH4) missed its marks, as only 5 gave a saddle in PBE0. With ωB97M-V added for such saddles, 9 of the same cases give one, and ωB97M-V is off by a mean of 10 kJ/mol (6.3%), and most on Si2H6, whose saddle lies under its products. Its changes between like molecules are 83% off, and too few are clear for a verdict. Any complex of the two reactants isn't calculated here. Where a Lewis acid meets a base such as NH3 or H2O, the barrier from their complex can be higher by 100 kJ/mol or more."], "members": [{"member": "CoCp2 (X = Cp)", "note": "The saddle is a doublet, and leads to products of that spin or to their complex. Reaching the quartet product needs a change of spin, and a saddle in that spin may lie lower. ωB97M-V's reaction energy is 70 kJ/mol below CCSD(T)'s 119 (both electronic), so the main value is unsure. In ωB97M-V the quartet of CoCp2 is only 11 kJ/mol higher, which is too little to be sure of its spin. CCSD(T) is unsure for CoCp2, whose T1 diagnostic is 0.043. CCSD(T) is unsure for the saddle, whose T1 diagnostic is 0.050. Its own record has more doubts.", "ωB97M-V": 85.1, "PBE0-D3(BJ)": 78.4, "r²SCAN-D4": 69.7, "ωB97M(2)": 144.7, "CCSD(T)": 123.5}, {"member": "Co(MeCp)2 (X = MeCp, methylcyclopentadienyl)", "note": "The saddle is a doublet, and leads to products of that spin or to their complex. Reaching the quartet product needs a change of spin, and a saddle in that spin may lie lower. ωB97M-V's reaction energy is 76 kJ/mol below CCSD(T)'s 129 (both electronic), so the main value is unsure. In ωB97M-V the quartet of Co(MeCp)2 is only 19 kJ/mol higher, which is too little to be sure of its spin. CCSD(T) is unsure for Co(MeCp)2, whose T1 diagnostic is 0.041. CCSD(T) is unsure for the saddle, whose T1 diagnostic is 0.045. Its own record has more doubts.", "ωB97M-V": 78.7, "PBE0-D3(BJ)": 74.0, "r²SCAN-D4": 67.2, "ωB97M(2)": 142.2, "CCSD(T)": 118.9}, {"member": "Co(EtCp)2 (X = EtCp, ethylcyclopentadienyl)", "note": "The saddle is a doublet, and leads to products of that spin or to their complex. Reaching the quartet product needs a change of spin, and a saddle in that spin may lie lower. The reaction energy by ωB97M(2) lies 103 kJ/mol outside the range of ωB97M-V, PBE0-D3(BJ) and r²SCAN-D4. Either side may be wrong, as where one determinant describes a species badly. In ωB97M-V the quartet of Co(EtCp)2 is only 18 kJ/mol higher, which is too little to be sure of its spin. Its own record has more doubts.", "ωB97M-V": 77.8, "PBE0-D3(BJ)": 72.9, "r²SCAN-D4": 64.3, "ωB97M(2)": 138.7}, {"member": "Co(acac)2 (X = acac, acetylacetonato)", "note": "In enthalpy the saddle lies below the separate products, so parting those takes more than this barrier.", "ωB97M-V": 3.1, "PBE0-D3(BJ)": 3.0, "r²SCAN-D4": -1.1, "ωB97M(2)": 11.1}, {"member": "Co(iPr-amd)2 (X = iPr-amd, N,N'-diisopropylacetamidinato)", "note": "The saddle lies below the separate reactants, which first bind to each other. In enthalpy the saddle lies below the separate products, so parting those takes more than this barrier.", "ωB97M-V": -43.3, "PBE0-D3(BJ)": -44.8, "r²SCAN-D4": -50.6, "ωB97M(2)": -38.2}], "agreement": {"margin": 4.0, "all methods": {"on_each_member's_sign": {"agree": 4, "disagree": 0, "too_close_to_tell": 1}, "on_each_pair's_order": {"agree": 8, "disagree": 0, "too_close_to_tell": 2}}, "PBE0-D3(BJ) against ωB97M-V": {"on_each_member's_sign": {"agree": 4, "disagree": 0, "too_close_to_tell": 1}, "on_each_pair's_order": {"agree": 9, "disagree": 0, "too_close_to_tell": 1}, "mean_difference": -3.58, "mean_absolute_difference_as_percent_of_the_mean_size": 6.2, "mean_absolute_difference_in_changes_between_members_as_percent_of_their_mean_size": 5.0}, "r²SCAN-D4 against ωB97M-V": {"on_each_member's_sign": {"agree": 4, "disagree": 0, "too_close_to_tell": 1}, "on_each_pair's_order": {"agree": 8, "disagree": 0, "too_close_to_tell": 2}, "mean_difference": -10.4, "mean_absolute_difference_as_percent_of_the_mean_size": 18.0, "mean_absolute_difference_in_changes_between_members_as_percent_of_their_mean_size": 8.6}, "ωB97M(2) against ωB97M-V": {"on_each_member's_sign": {"agree": 4, "disagree": 0, "too_close_to_tell": 1}, "on_each_pair's_order": {"agree": 8, "disagree": 0, "too_close_to_tell": 2}, "mean_difference": 39.4, "mean_absolute_difference_as_percent_of_the_mean_size": 68.4, "mean_absolute_difference_in_changes_between_members_as_percent_of_their_mean_size": 51.1}, "CCSD(T) against ωB97M-V": {"on_each_member's_sign": {"agree": 2, "disagree": 0}, "on_each_pair's_order": {"agree": 1, "disagree": 0}, "mean_difference": 39.3, "mean_absolute_difference_as_percent_of_the_mean_size": 48.0, "mean_absolute_difference_in_changes_between_members_as_percent_of_their_mean_size": 28.1}}}]}